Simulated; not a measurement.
{"formula": "CaAgAu3", "space_group": "Cmcm", "property": "Bader charges", "method": {"name": "r²SCAN, with Bader's analysis of the density", "program": "our DFT code", "known_error": "In our tests on over 100 crystals, our DFT code's and VASP's mean charges of an element differed by 0.01 e in the median, and by about 0.3 e at most, in perchlorates, where our DFT code's match a calculation with all the electrons."}, "notes": ["A Bader charge is not an oxidation state: in a salt it's usually smaller, and in an alloy it also counts how the atoms share the space.", "Our own script averages the atoms' charges, and gives any maximum of the density on a bond between two like atoms of a non-metal or metalloid to those atoms.", "Electrons between the atoms, as in an electride, count as an atom's unless the density has a maximum there.", "The values leave out spin–orbit coupling."], "structure": {"cell": {"a": 5.611, "b": 13.665, "c": 5.464}, "sites": [["Ca", "4c", 0, 0.3848, 0.25], ["Ag", "4a", 0, 0, 0], ["Au", "4c", 0, 0.819, 0.25], ["Au", "8g", 0.2484, 0.6454, 0.25]], "relaxed_in": "r²SCAN", "starting_structure": "a calculated one from the Alexandria database"}, "values": {"mean_charges_e": {"Ca": 1.48, "Ag": 0.01, "Au": -0.5}, "mean_basin_volumes_Å3": {"Ca": 14.2, "Ag": 18.6, "Au": 24.0}}, "ground_state": {"method": "r²SCAN", "program": "our DFT code", "energy_above_hull_meV_per_atom": 66, "magnetic_order": "none"}, "run_times": {"this_property": ["Our DFT code, r²SCAN single point with Bader charges (10 atoms, 480 k-points): 80 s on 4 vCPUs (Intel Xeon)."]}}